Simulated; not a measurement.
{"formula": "Nb3Bi", "space_group": "Pm-3n", "property": "Bader charges", "method": {"name": "r²SCAN, with Bader's analysis of the density", "program": "our DFT code", "known_error": "In our tests on over 100 crystals, our DFT code's and VASP's mean charges of an element differed by 0.01 e in the median, and by about 0.3 e at most, in perchlorates, where our DFT code's match a calculation with all the electrons."}, "notes": ["A Bader charge is not an oxidation state: in a salt it's usually smaller, and in an alloy it also counts how the atoms share the space.", "Our own script averages the atoms' charges, and gives any maximum of the density on a bond between two like atoms of a non-metal or metalloid to those atoms.", "Electrons between the atoms, as in an electride, count as an atom's unless the density has a maximum there.", "The values leave out spin–orbit coupling."], "values": {"mean_charges_e": {"Nb": 0.32, "Bi": -0.97}, "mean_basin_volumes_Å3": {"Nb": 17.5, "Bi": 24.1}}, "structure": {"cell": {"a": 5.354}, "sites": [["Nb", "6c", 0.25, 0, 0.5], ["Bi", "2a", 0, 0, 0]], "relaxed_in": "r²SCAN", "starting_structure": "a calculated one from the Materials Project"}, "ground_state": {"method": "r²SCAN", "program": "our DFT code", "energy_above_hull_meV_per_atom": 0, "magnetic_order": "none"}, "run_times": {"this_property": ["Our DFT code, r²SCAN single point with Bader charges (8 atoms, 9×9×9 k-mesh): 8 s on 4 vCPUs (AMD EPYC)."]}}